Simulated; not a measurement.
{"formula": "La2Rh2Cu", "space_group": "C2/c", "property": "electric field gradients and quadrupole couplings", "method": {"name": "r²SCAN", "program": "dft", "known_error": "In our tests on 74 crystals, 83 quadrupole couplings of various elements lay typically 10% from the measured ones, and within 25% four times in five, though small ones can be far off."}, "notes": ["The gradients are for atoms at rest. Vzz is the tensor's principal value of largest size. A coupling is the size of eQVzz/h, for the isotope's tabulated quadrupole moment Q (Stone, IAEA, INDC(NDS)-0833, 2021)."], "caution": "Some of these results are doubtful; see the notes after them.", "values": {"sites": {"La": {"Vzz_1e21_V_per_m2": 10.1, "asymmetry": 0.69, "isotope": "139La", "quadrupole_coupling_size_MHz": 50.3, "highest_NQR_line_MHz": 10.2}, "Rh": {"Vzz_1e21_V_per_m2": 14.2, "asymmetry": 0.92}, "Cu": {"Vzz_1e21_V_per_m2": -4.47, "asymmetry": 0.6, "Vzz_axis": "at 19° to its shortest bond (to Rh)", "isotope": "63Cu", "quadrupole_coupling_size_MHz": 23.8, "highest_NQR_line_MHz": 12.6}}}, "structure": {"cell": {"a": 10.04, "b": 5.451, "c": 8.152, "beta": 107.43}, "sites": [["La", "8f", 0.1471, 0.1503, 0.1502], ["Rh", "8f", 0.1293, 0.3608, 0.519], ["Cu", "4e", 0, 0.6414, 0.25]], "relaxed_in": "r²SCAN", "starting_structure": "a calculated one from the Alexandria database"}, "ground_state": {"method": "r²SCAN", "program": "dft", "energy_above_hull_meV_per_atom": 64, "magnetic_order": "none"}, "notes_on_the_results": {"notes": ["By Löwdin's projections, Cu's d orbitals hold 9.72 electrons, and dxy + dx²−y² − (dxz + dyz)/2 − dz² is +0.04, with z along the axis of Vzz. These counts move charge from anions to cations, so they compare only between sites with like neighbours, and to about 0.03 electron. A positive imbalance makes Vzz more positive, but uneven p orbitals, which aren't counted, often outweigh it.", "At La and Rh, a coarser mesh of k-points may change the gradient by up to a quarter, or by 0.04 × 10²¹ V/m² where it is small.", "Where the asymmetry is near 1, Vzz's sign and axis say little."]}, "run_times": {"this_property": ["r²SCAN single point with electric field gradients, 2 runs (10 atoms): 45 s (1,008 k-points) and 70 s (1,920 k-points) on 16 vCPUs (Intel Xeon).", "r²SCAN single point (10 atoms, 450 k-points): 40 s on 16 vCPUs (Intel Xeon).", "Together these used 41 vCPU-minutes."]}}